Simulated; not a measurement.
{"series": "dissociative adsorption, as the cover of the other sites changes (reaction: GeH₄(g) → GeH₃* + H*; crystal: Si; face: (001)-2×1; at the two atoms of one dimer (bare Ge and bare Ge))", "what_changes": "the cover of the other sites", "about": "These values are gathered from the members' own records, and the series may have further members that aren't given here. A pair of members is compared in the methods that have both. The methods disagree on it if two put it in opposite orders, each by more than any stated margin, and it's otherwise too close to tell if one is within that margin. Signs are counted likewise. A percentage is null where the mean size is within the margin. Agreement between methods doesn't show that they're right.", "quantities": [{"quantity": "the barrier from the lowest earlier minimum on the surface to the saddle, in eV", "methods_and_checks": [{"for": ["H"], "about": "Plane-wave PAW DFT on slabs in the DFT code, with no zero-point terms. A learned potential proposed the structures, r²SCAN+rVV10 converged them, and any other method is a single point on those. This sort of step missed our check against measurements. Against 3 measured activation energies of hydrides' and HCl's sticking on Si(001) and Ge(001), with zero-point terms added and the lowest of our mechanisms for each, r²SCAN+rVV10 was off by 0.33 eV on average (98% of their mean size), and too low in each. On the same structures the error was 0.26 eV (77%) in HSE06-D3(BJ), 0.21 eV (62%) in rev-vdW-DF2, 0.19 eV (57%) in RPBE. An apparent activation energy of sticking is only a rough measure of the saddle's energy from the gas. RPBE has no dispersion term, so can put a state that dispersion binds, as it does a large adsorbed molecule, far too high. The methods' agreement is therefore also counted without it. A value “on a cluster” is a hybrid's on the slab, corrected to the named method on a cluster that is cut from it, and so isn't independent of that hybrid's."}, {"for": ["none"], "about": "Plane-wave PAW DFT on slabs in the DFT code, with no zero-point terms. A learned potential proposed the structures, r²SCAN+rVV10 converged them, and any other method is a single point on those. This sort of step missed our check against measurements. Against 3 measured activation energies of hydrides' and HCl's sticking on Si(001) and Ge(001), with zero-point terms added and the lowest of our mechanisms for each, r²SCAN+rVV10 was off by 0.33 eV on average (98% of their mean size), and too low in each. On the same structures the error was 0.26 eV (77%) in HSE06-D3(BJ), 0.21 eV (62%) in rev-vdW-DF2, 0.19 eV (57%) in RPBE. An apparent activation energy of sticking is only a rough measure of the saddle's energy from the gas. RPBE has no dispersion term, so can put a state that dispersion binds, as it does a large adsorbed molecule, far too high. The methods' agreement is therefore also counted without it."}], "members": [{"member": "H", "r²SCAN+rVV10": 0.55, "CCSD(T) on a cluster": 0.71, "HSE06-D3(BJ)": 0.59, "rev-vdW-DF2": 0.61, "RPBE": 0.63, "ωB97M-V": 0.76}, {"member": "none", "r²SCAN+rVV10": 0.6, "HSE06-D3(BJ)": 0.7, "rev-vdW-DF2": 0.66, "RPBE": 0.55}], "agreement": {"margin": 0.03, "all methods but CCSD(T) on a cluster and RPBE": {"on_each_member's_sign": {"agree": 2, "disagree": 0}, "on_each_pair's_order": {"agree": 1, "disagree": 0}}, "all methods": {"on_each_member's_sign": {"agree": 2, "disagree": 0}, "on_each_pair's_order": {"agree": 0, "disagree": 1}}, "HSE06-D3(BJ) against r²SCAN+rVV10": {"on_each_member's_sign": {"agree": 2, "disagree": 0}, "on_each_pair's_order": {"agree": 1, "disagree": 0}, "mean_difference": 0.07, "mean_absolute_difference_as_percent_of_the_mean_size": 12.2, "mean_absolute_difference_in_changes_between_members_as_percent_of_their_mean_size": 120.0}, "rev-vdW-DF2 against r²SCAN+rVV10": {"on_each_member's_sign": {"agree": 2, "disagree": 0}, "on_each_pair's_order": {"agree": 1, "disagree": 0}, "mean_difference": 0.06, "mean_absolute_difference_as_percent_of_the_mean_size": 10.4, "mean_absolute_difference_in_changes_between_members_as_percent_of_their_mean_size": 0.0}, "RPBE against r²SCAN+rVV10": {"on_each_member's_sign": {"agree": 2, "disagree": 0}, "on_each_pair's_order": {"agree": 0, "disagree": 1}, "mean_difference": 0.015, "mean_absolute_difference_as_percent_of_the_mean_size": 11.3, "mean_absolute_difference_in_changes_between_members_as_percent_of_their_mean_size": 260.0}}}, {"quantity": "the largest rise on the whole way from the reactants to the products, any desorption included, in eV", "methods_and_checks": [{"for": ["H"], "about": "Plane-wave PAW DFT on slabs in the DFT code, with no zero-point terms. A learned potential proposed the structures, r²SCAN+rVV10 converged them, and any other method is a single point on those. This sort of step missed our check against measurements. Against 3 measured activation energies of hydrides' and HCl's sticking on Si(001) and Ge(001), with zero-point terms added and the lowest of our mechanisms for each, r²SCAN+rVV10 was off by 0.33 eV on average (98% of their mean size), and too low in each. On the same structures the error was 0.26 eV (77%) in HSE06-D3(BJ), 0.21 eV (62%) in rev-vdW-DF2, 0.19 eV (57%) in RPBE. An apparent activation energy of sticking is only a rough measure of the saddle's energy from the gas. RPBE has no dispersion term, so can put a state that dispersion binds, as it does a large adsorbed molecule, far too high. The methods' agreement is therefore also counted without it. A value “on a cluster” is a hybrid's on the slab, corrected to the named method on a cluster that is cut from it, and so isn't independent of that hybrid's."}, {"for": ["none"], "about": "Plane-wave PAW DFT on slabs in the DFT code, with no zero-point terms. A learned potential proposed the structures, r²SCAN+rVV10 converged them, and any other method is a single point on those. This sort of step missed our check against measurements. Against 3 measured activation energies of hydrides' and HCl's sticking on Si(001) and Ge(001), with zero-point terms added and the lowest of our mechanisms for each, r²SCAN+rVV10 was off by 0.33 eV on average (98% of their mean size), and too low in each. On the same structures the error was 0.26 eV (77%) in HSE06-D3(BJ), 0.21 eV (62%) in rev-vdW-DF2, 0.19 eV (57%) in RPBE. An apparent activation energy of sticking is only a rough measure of the saddle's energy from the gas. RPBE has no dispersion term, so can put a state that dispersion binds, as it does a large adsorbed molecule, far too high. The methods' agreement is therefore also counted without it."}], "members": [{"member": "H", "r²SCAN+rVV10": 0.55, "CCSD(T) on a cluster": 0.71, "HSE06-D3(BJ)": 0.59, "rev-vdW-DF2": 0.61, "RPBE": 0.68, "ωB97M-V": 0.76}, {"member": "none", "r²SCAN+rVV10": 0.6, "HSE06-D3(BJ)": 0.7, "rev-vdW-DF2": 0.66, "RPBE": 0.66}], "agreement": {"margin": 0.03, "all methods but CCSD(T) on a cluster and RPBE": {"on_each_member's_sign": {"agree": 2, "disagree": 0}, "on_each_pair's_order": {"agree": 1, "disagree": 0}}, "all methods": {"on_each_member's_sign": {"agree": 2, "disagree": 0}, "on_each_pair's_order": {"agree": 0, "disagree": 0, "too_close_to_tell": 1}}, "HSE06-D3(BJ) against r²SCAN+rVV10": {"on_each_member's_sign": {"agree": 2, "disagree": 0}, "on_each_pair's_order": {"agree": 1, "disagree": 0}, "mean_difference": 0.07, "mean_absolute_difference_as_percent_of_the_mean_size": 12.2, "mean_absolute_difference_in_changes_between_members_as_percent_of_their_mean_size": 120.0}, "rev-vdW-DF2 against r²SCAN+rVV10": {"on_each_member's_sign": {"agree": 2, "disagree": 0}, "on_each_pair's_order": {"agree": 1, "disagree": 0}, "mean_difference": 0.06, "mean_absolute_difference_as_percent_of_the_mean_size": 10.4, "mean_absolute_difference_in_changes_between_members_as_percent_of_their_mean_size": 0.0}, "RPBE against r²SCAN+rVV10": {"on_each_member's_sign": {"agree": 2, "disagree": 0}, "on_each_pair's_order": {"agree": 0, "disagree": 0, "too_close_to_tell": 1}, "mean_difference": 0.095, "mean_absolute_difference_as_percent_of_the_mean_size": 16.5, "mean_absolute_difference_in_changes_between_members_as_percent_of_their_mean_size": 140.0}}}, {"quantity": "the saddle's energy from the gas, in eV", "methods_and_checks": [{"for": ["H"], "about": "Plane-wave PAW DFT on slabs in the DFT code, with no zero-point terms. A learned potential proposed the structures, r²SCAN+rVV10 converged them, and any other method is a single point on those. This sort of step missed our check against measurements. Against 3 measured activation energies of hydrides' and HCl's sticking on Si(001) and Ge(001), with zero-point terms added and the lowest of our mechanisms for each, r²SCAN+rVV10 was off by 0.33 eV on average (98% of their mean size), and too low in each. On the same structures the error was 0.26 eV (77%) in HSE06-D3(BJ), 0.21 eV (62%) in rev-vdW-DF2, 0.19 eV (57%) in RPBE. An apparent activation energy of sticking is only a rough measure of the saddle's energy from the gas. RPBE has no dispersion term, so can put a state that dispersion binds, as it does a large adsorbed molecule, far too high. The methods' agreement is therefore also counted without it. A value “on a cluster” is a hybrid's on the slab, corrected to the named method on a cluster that is cut from it, and so isn't independent of that hybrid's."}, {"for": ["none"], "about": "Plane-wave PAW DFT on slabs in the DFT code, with no zero-point terms. A learned potential proposed the structures, r²SCAN+rVV10 converged them, and any other method is a single point on those. This sort of step missed our check against measurements. Against 3 measured activation energies of hydrides' and HCl's sticking on Si(001) and Ge(001), with zero-point terms added and the lowest of our mechanisms for each, r²SCAN+rVV10 was off by 0.33 eV on average (98% of their mean size), and too low in each. On the same structures the error was 0.26 eV (77%) in HSE06-D3(BJ), 0.21 eV (62%) in rev-vdW-DF2, 0.19 eV (57%) in RPBE. An apparent activation energy of sticking is only a rough measure of the saddle's energy from the gas. RPBE has no dispersion term, so can put a state that dispersion binds, as it does a large adsorbed molecule, far too high. The methods' agreement is therefore also counted without it."}], "members": [{"member": "H", "r²SCAN+rVV10": 0.22, "CCSD(T) on a cluster": 0.4, "HSE06-D3(BJ)": 0.16, "rev-vdW-DF2": 0.31, "RPBE": 0.68, "ωB97M-V": 0.37}, {"member": "none", "r²SCAN+rVV10": 0.15, "HSE06-D3(BJ)": 0.14, "rev-vdW-DF2": 0.27, "RPBE": 0.66}], "agreement": {"margin": 0.03, "all methods but CCSD(T) on a cluster and RPBE": {"on_each_member's_sign": {"agree": 2, "disagree": 0}, "on_each_pair's_order": {"agree": 0, "disagree": 0, "too_close_to_tell": 1}}, "all methods": {"on_each_member's_sign": {"agree": 2, "disagree": 0}, "on_each_pair's_order": {"agree": 0, "disagree": 0, "too_close_to_tell": 1}}, "HSE06-D3(BJ) against r²SCAN+rVV10": {"on_each_member's_sign": {"agree": 2, "disagree": 0}, "on_each_pair's_order": {"agree": 0, "disagree": 0, "too_close_to_tell": 1}, "mean_difference": -0.035, "mean_absolute_difference_as_percent_of_the_mean_size": 18.9, "mean_absolute_difference_in_changes_between_members_as_percent_of_their_mean_size": 71.4}, "rev-vdW-DF2 against r²SCAN+rVV10": {"on_each_member's_sign": {"agree": 2, "disagree": 0}, "on_each_pair's_order": {"agree": 1, "disagree": 0}, "mean_difference": 0.105, "mean_absolute_difference_as_percent_of_the_mean_size": 56.8, "mean_absolute_difference_in_changes_between_members_as_percent_of_their_mean_size": 42.9}, "RPBE against r²SCAN+rVV10": {"on_each_member's_sign": {"agree": 2, "disagree": 0}, "on_each_pair's_order": {"agree": 0, "disagree": 0, "too_close_to_tell": 1}, "mean_difference": 0.485, "mean_absolute_difference_as_percent_of_the_mean_size": 262.2, "mean_absolute_difference_in_changes_between_members_as_percent_of_their_mean_size": 71.4}}}, {"quantity": "the adsorption energy, in eV", "methods_and_checks": [{"for": ["H"], "about": "Plane-wave PAW DFT on slabs in the DFT code, with no zero-point terms. A learned potential proposed the structures, r²SCAN+rVV10 converged them, and any other method is a single point on those. This sort of step missed our check against measurements. Against 3 measured activation energies of hydrides' and HCl's sticking on Si(001) and Ge(001), with zero-point terms added and the lowest of our mechanisms for each, r²SCAN+rVV10 was off by 0.33 eV on average (98% of their mean size), and too low in each. On the same structures the error was 0.26 eV (77%) in HSE06-D3(BJ), 0.21 eV (62%) in rev-vdW-DF2, 0.19 eV (57%) in RPBE. An apparent activation energy of sticking is only a rough measure of the saddle's energy from the gas. RPBE has no dispersion term, so can put a state that dispersion binds, as it does a large adsorbed molecule, far too high. The methods' agreement is therefore also counted without it. A value “on a cluster” is a hybrid's on the slab, corrected to the named method on a cluster that is cut from it, and so isn't independent of that hybrid's."}, {"for": ["none"], "about": "Plane-wave PAW DFT on slabs in the DFT code, with no zero-point terms. A learned potential proposed the structures, r²SCAN+rVV10 converged them, and any other method is a single point on those. This sort of step missed our check against measurements. Against 3 measured activation energies of hydrides' and HCl's sticking on Si(001) and Ge(001), with zero-point terms added and the lowest of our mechanisms for each, r²SCAN+rVV10 was off by 0.33 eV on average (98% of their mean size), and too low in each. On the same structures the error was 0.26 eV (77%) in HSE06-D3(BJ), 0.21 eV (62%) in rev-vdW-DF2, 0.19 eV (57%) in RPBE. An apparent activation energy of sticking is only a rough measure of the saddle's energy from the gas. RPBE has no dispersion term, so can put a state that dispersion binds, as it does a large adsorbed molecule, far too high. The methods' agreement is therefore also counted without it."}], "members": [{"member": "H", "r²SCAN+rVV10": -0.33, "CCSD(T) on a cluster": -0.31, "HSE06-D3(BJ)": -0.43, "rev-vdW-DF2": -0.3, "RPBE": 0.05, "ωB97M-V": -0.38}, {"member": "none", "r²SCAN+rVV10": -0.45, "HSE06-D3(BJ)": -0.56, "rev-vdW-DF2": -0.39, "RPBE": 0.11}], "agreement": {"margin": 0.03, "all methods but CCSD(T) on a cluster and RPBE": {"on_each_member's_sign": {"agree": 2, "disagree": 0}, "on_each_pair's_order": {"agree": 1, "disagree": 0}}, "all methods": {"on_each_member's_sign": {"agree": 0, "disagree": 2}, "on_each_pair's_order": {"agree": 0, "disagree": 1}}, "HSE06-D3(BJ) against r²SCAN+rVV10": {"on_each_member's_sign": {"agree": 2, "disagree": 0}, "on_each_pair's_order": {"agree": 1, "disagree": 0}, "mean_difference": -0.105, "mean_absolute_difference_as_percent_of_the_mean_size": 26.9, "mean_absolute_difference_in_changes_between_members_as_percent_of_their_mean_size": 8.3}, "rev-vdW-DF2 against r²SCAN+rVV10": {"on_each_member's_sign": {"agree": 2, "disagree": 0}, "on_each_pair's_order": {"agree": 1, "disagree": 0}, "mean_difference": 0.045, "mean_absolute_difference_as_percent_of_the_mean_size": 11.5, "mean_absolute_difference_in_changes_between_members_as_percent_of_their_mean_size": 25.0}, "RPBE against r²SCAN+rVV10": {"on_each_member's_sign": {"agree": 0, "disagree": 2}, "on_each_pair's_order": {"agree": 0, "disagree": 1}, "mean_difference": 0.47, "mean_absolute_difference_as_percent_of_the_mean_size": 120.5, "mean_absolute_difference_in_changes_between_members_as_percent_of_their_mean_size": 150.0}}}, {"quantity": "the reaction energy, in eV", "methods_and_checks": [{"for": ["H"], "about": "Plane-wave PAW DFT on slabs in the DFT code, with no zero-point terms. A learned potential proposed the structures, r²SCAN+rVV10 converged them, and any other method is a single point on those. This sort of step missed our check against measurements. Against 3 measured activation energies of hydrides' and HCl's sticking on Si(001) and Ge(001), with zero-point terms added and the lowest of our mechanisms for each, r²SCAN+rVV10 was off by 0.33 eV on average (98% of their mean size), and too low in each. On the same structures the error was 0.26 eV (77%) in HSE06-D3(BJ), 0.21 eV (62%) in rev-vdW-DF2, 0.19 eV (57%) in RPBE. An apparent activation energy of sticking is only a rough measure of the saddle's energy from the gas. RPBE has no dispersion term, so can put a state that dispersion binds, as it does a large adsorbed molecule, far too high. The methods' agreement is therefore also counted without it. A value “on a cluster” is a hybrid's on the slab, corrected to the named method on a cluster that is cut from it, and so isn't independent of that hybrid's."}, {"for": ["none"], "about": "Plane-wave PAW DFT on slabs in the DFT code, with no zero-point terms. A learned potential proposed the structures, r²SCAN+rVV10 converged them, and any other method is a single point on those. This sort of step missed our check against measurements. Against 3 measured activation energies of hydrides' and HCl's sticking on Si(001) and Ge(001), with zero-point terms added and the lowest of our mechanisms for each, r²SCAN+rVV10 was off by 0.33 eV on average (98% of their mean size), and too low in each. On the same structures the error was 0.26 eV (77%) in HSE06-D3(BJ), 0.21 eV (62%) in rev-vdW-DF2, 0.19 eV (57%) in RPBE. An apparent activation energy of sticking is only a rough measure of the saddle's energy from the gas. RPBE has no dispersion term, so can put a state that dispersion binds, as it does a large adsorbed molecule, far too high. The methods' agreement is therefore also counted without it."}], "members": [{"member": "H", "r²SCAN+rVV10": -1.95, "CCSD(T) on a cluster": -2.04, "HSE06-D3(BJ)": -2.05, "rev-vdW-DF2": -1.64, "RPBE": -1.25, "ωB97M-V": -2.07}, {"member": "none", "r²SCAN+rVV10": -1.77, "HSE06-D3(BJ)": -1.85, "rev-vdW-DF2": -1.46, "RPBE": -1.07}], "agreement": {"margin": 0.03, "all methods but CCSD(T) on a cluster and RPBE": {"on_each_member's_sign": {"agree": 2, "disagree": 0}, "on_each_pair's_order": {"agree": 1, "disagree": 0}}, "all methods": {"on_each_member's_sign": {"agree": 2, "disagree": 0}, "on_each_pair's_order": {"agree": 1, "disagree": 0}}, "HSE06-D3(BJ) against r²SCAN+rVV10": {"on_each_member's_sign": {"agree": 2, "disagree": 0}, "on_each_pair's_order": {"agree": 1, "disagree": 0}, "mean_difference": -0.09, "mean_absolute_difference_as_percent_of_the_mean_size": 4.8, "mean_absolute_difference_in_changes_between_members_as_percent_of_their_mean_size": 11.1}, "rev-vdW-DF2 against r²SCAN+rVV10": {"on_each_member's_sign": {"agree": 2, "disagree": 0}, "on_each_pair's_order": {"agree": 1, "disagree": 0}, "mean_difference": 0.31, "mean_absolute_difference_as_percent_of_the_mean_size": 16.7, "mean_absolute_difference_in_changes_between_members_as_percent_of_their_mean_size": 0.0}, "RPBE against r²SCAN+rVV10": {"on_each_member's_sign": {"agree": 2, "disagree": 0}, "on_each_pair's_order": {"agree": 1, "disagree": 0}, "mean_difference": 0.7, "mean_absolute_difference_as_percent_of_the_mean_size": 37.6, "mean_absolute_difference_in_changes_between_members_as_percent_of_their_mean_size": 0.0}}}]}